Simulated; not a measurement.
{"formula": "Sr3(BO3)P", "space_group": "P6_3/mmc", "property": "point defect", "of": {"defect": "P vacancy"}, "method": {"name": "DD-RSH-CAM supercell at one k-point, with the atoms held where r²SCAN left them after a search in PBEsol, and corrected for its size", "program": "VASP 6.6.1, with our DFT code for the band gap and the permittivities, and pydefect 0.10.1 for the correction", "known_error": "Seven anion vacancies' levels were 0.2 eV from measured ones on average."}, "notes": ["Charges from +3 to −1 were calculated, in a supercell of 64 atoms whose images lie 10.5 Å apart. There, at one mean-value k-point, away from Γ, VASP relaxed nine defect structures with PBEsol, and then, with r²SCAN, the best at each charge that the defect held. A relaxation stops, often at its first step in the second functional, once it is predicted to gain under 4 meV more in the first or 8 meV in the second, and that gain is counted. One that runs out of steps may have up to 50 meV left. The size correction (after Kumagai and Oba) uses a static permittivity of 10.5 to 12.6 by axis.", "The remaining notes are on the crystal's structure and ground state.", "The gap in r²SCAN is typically 20 to 30% too narrow, by our tests."], "caution": "Some of these results are doubtful; see the notes after them.", "values": {"host_band_gap_eV": 3.57, "stable_charges": [3, 2, 1, 0], "transition_levels": [{"charges": "+3/+2", "above_valence_band_eV": 0.15, "below_conduction_band_eV": 3.42}, {"charges": "+2/+1", "above_valence_band_eV": 1.26, "below_conduction_band_eV": 2.31}, {"charges": "+1/0", "above_valence_band_eV": 3.08, "below_conduction_band_eV": 0.49}]}, "structure": {"cell": {"a": 5.262, "c": 12.742}, "sites": [["Sr", "2b", 0, 0, 0.25], ["Sr", "4f", "1/3", "2/3", 0.6009], ["B", "2c", "1/3", "2/3", 0.25], ["P", "2a", 0, 0, 0], ["O", "6h", 0.4845, 0.969, 0.25]], "relaxed_in": "r²SCAN", "starting_structure": "a measured one from the Crystallography Open Database"}, "ground_state": {"method": "r²SCAN", "program": "our DFT code", "energy_above_hull_meV_per_atom": 0, "magnetic_order": "none"}, "notes_on_the_results": {"notes": ["VASP then ran DD-RSH-CAM on five of the defect's structures and on the perfect cell, with the atoms held. Those are the states that were stable in r²SCAN or might become so, and the hybrid hasn't tested any other charge. The valence-band top is the perfect cell's highest level, moved by r²SCAN's step from its k-point to the true top, and the gap of 3.6 eV is DD-RSH-CAM's by our DFT code. DD-RSH-CAM's share of exact exchange falls from 100% at short range to 23% at long range, which is the inverse of the crystal's electronic permittivity, and is half way between at 0.4 Å.", "As the Fermi level rises through the gap, the defect's charge goes from +3 to +2, then +1, then 0. (+3/+2) lies 0.15 eV above the valence-band top and 3.42 eV below the conduction-band bottom. (+2/+1) lies 1.26 eV above the valence-band top and 2.31 eV below the conduction-band bottom. (+1/0) lies 3.08 eV above the valence-band top and 0.49 eV below the conduction-band bottom. No negative state was found to be stable in the gap (though the crossing (0/−1) lies only 0.27 eV inside the conduction band).", "Counting from the valence-band top, the study from r²SCAN's energies, in HSE06's gap of 2.9 eV, has (+2/+1) at 0.97 eV; (+1/0) at 2.58 eV. That puts (+2/+1) 1.94 eV and (+1/0) 0.33 eV below HSE06's conduction-band bottom.", "At a charge of +3, its 8 nearest Sr (at first 3.19 to 3.30 Å away) move about 0.25 Å outwards. At a charge of +2, with one unpaired electron, its 8 nearest Sr (at first 3.19 to 3.30 Å away) move about 0.15 Å outwards. At a charge of +1, its 8 nearest Sr (at first 3.19 to 3.30 Å away) move about 0.1 Å outwards. At a charge of 0, with one unpaired electron and 61% of the atoms' spin on five Sr, its 8 nearest Sr (at first 3.19 to 3.30 Å away) move about 0.05 Å outwards.", "That near the valence-band top, and at so high a charge, (+3/+2) may not lie in the gap at all, given the error of the correction for the cell's size.", "In the study in r²SCAN, the last hole at a charge of +3 is bound hardly more deeply, if at all, than one that traps itself in the perfect crystal, which gains 0.20 eV with its self-interaction avoided. So it may belong or pass to the host, and that charge may not be stable. In our tests on nine oxides of Zn, Cd or main-group metals, DD-RSH-CAM's gap was always wider than the measured one, by 0.7 eV on average. So this gap may be too wide, and levels may lie nearer one edge or both than is given."]}, "run_times": {"this_property": ["Our DFT code, r²SCAN DFPT permittivity and Born charges with their ground state (16 atoms, 75 k-points, further k-points of its own for the field's response): 12 s on 16 vCPUs (AMD EPYC).", "Our DFT code, RPA@r²SCAN dielectric matrix at one q-point with its ground state (16 atoms, 4 k-points, 1,275 empty bands, 150 eV screening cutoff): 30 s on 16 vCPUs (AMD EPYC).", "Our DFT code, DD-RSH-CAM single point (16 atoms, 50 k-points): 46 s on 16 vCPUs (AMD EPYC).", "Our DFT code, DD-RSH-CAM's screened stand-in single point with band energies (16 atoms, 50 k-points, bands at 2 k-points): 81 s on 16 vCPUs (AMD EPYC).", "Our DFT code, r²SCAN single point (16 atoms, 50 k-points): 11 s on 4 vCPUs (AMD EPYC).", "Our DFT code, HSE06 single point with band energies (16 atoms, 50 k-points, bands at 2 k-points): 55 s on 16 vCPUs (AMD EPYC).", "Our DFT code, r²SCAN single point with band energies (16 atoms, 108 k-points, bands at 4 k-points): 12 s on 4 vCPUs (AMD EPYC).", "Our DFT code, r²SCAN DFPT Γ-point phonons, permittivity and Born charges with their ground state (16 atoms, 75 k-points, further k-points of its own for the field's response): 39 s on 16 vCPUs (AMD EPYC).", "pydefect, finite-size charge corrections, 17 runs: 2 to 3 s each on 4 vCPUs, summing to 39 s.", "Its runs, timed or not, include those on the perfect crystal, and the semilocal search for the defect's structures."]}}